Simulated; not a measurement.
{"formula": "Ti2Ag", "space_group": "I4/mmm", "property": "core-level shift in X-ray photoemission", "of": {"line": "Ti 2p", "reference": "titanium, in space group 194"}, "method": {"name": "r²SCAN without spin–orbit coupling, with a core electron lifted to the Fermi level on one atom in a supercell of 27 atoms, and the valence electrons relaxed (ΔSCF). Our own script subtracts the reference crystal's result", "program": "VASP 6.6.1", "known_error": "In our tests on 43 lines of metals it missed the measured shifts by 0.3 eV on average, and Pd's and Pt's in intermetallics were about 0.6 too high."}, "notes": ["A positive shift is a higher binding energy than the reference's. The initial-state part is from the level's depth in the ground state, and the screening part is positive where the hole is screened less well than in the reference. Satellites, vibrations and surfaces are left out.", "The level's depth is from the crystal's own cell, and the screening part from two runs of the supercell with the same settings, with the hole and without. There the hole's atom is a species of its own, and the others may have softer PAW files.", "The reference was calculated at its measured structure."], "values": {"binding_energy_from_the_fermi_level_eV": 453.96, "binding_energy_shift_eV": 0.16, "initial_state_part_eV": 0.17, "screening_part_eV": -0.01, "counted_from": "the Fermi level", "reference_counted_from": "the Fermi level"}, "structure": {"cell": {"a": 2.936, "c": 11.888}, "sites": [["Ti", "4e", 0, 0, 0.3284], ["Ag", "2a", 0, 0, 0]], "relaxed_in": "r²SCAN", "starting_structure": "a calculated one from the Materials Project"}, "ground_state": {"method": "r²SCAN", "program": "our DFT code", "energy_above_hull_meV_per_atom": 0, "magnetic_order": "none"}, "run_times": {"this_property": ["VASP, r²SCAN ground state with its core levels, 2 runs: 37 s (2 atoms, 6,776 k-points) and 61 s (3 atoms, 4,096 k-points) on 16 vCPUs.", "VASP, r²SCAN ΔSCF core-level binding energy from a ground state and a core-hole run, 2 runs: 8.3 min (36 atoms, 4×4×4 k-mesh) and 12 min (27 atoms, 75 k-points) on 16 vCPUs (AMD EPYC).", "Together these used 5.9 vCPU-hours.", "Its runs, timed or not, include those on its reference."]}}